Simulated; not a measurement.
{"formula": "SrTaF7", "space_group": "P2_1/m", "property": "effective masses", "method": {"name": "r²SCAN without spin–orbit coupling or phonons, as the bare bands' conductivity masses, averaged over each edge's carriers at 300 K", "program": "The DFT code and BoltzTraP2 26.3.1"}, "notes": ["A carrier's mass is the harmonic mean over directions.", "The distance to the next band is the least at one k-point, among the states within 0.1 eV of the edge.", "Values are capped at 50 mₑ. A heavier mass is only rough, and the interpolation's noise can make it far too light.", "Coordinates of k are in the reciprocal axes of the conventional cell.", "The remaining notes are on the crystal's structure and ground state.", "The gap of a halide in r²SCAN is typically 25 to 35% too narrow, by our tests."], "caution": "Some of these results are doubtful; see the notes after them.", "structure": {"cell": {"a": 4.874, "b": 7.219, "c": 6.717, "beta": 94.31}, "sites": [["Sr", "2e", 0.0314, 0.25, 0.3168], ["Ta", "2e", 0.4644, 0.25, 0.7817], ["F", "2e", 0.1667, 0.25, 0.9541], ["F", "2e", 0.5839, 0.25, 0.5054], ["F", "2e", 0.6486, 0.25, 0.0518], ["F", "4f", 0.1925, 0.0758, 0.6412], ["F", "4f", 0.3235, 0.5266, 0.2153]], "relaxed_in": "r²SCAN", "starting_structure": "a calculated one from the Materials Project"}, "values": {"electron_mass_mₑ": 15, "electron_masses_by_direction_mₑ": {"along c": 8.2, "along b": 17, "normal to the bc plane": "over 50"}, "electron_density_of_states_mass_mₑ": 19, "effective_density_of_conduction_states_at_300_K_per_cm3": 2.1e+21, "conduction_bottom_at": "zone-boundary point k = (0, 0, 0.5)", "distance_to_the_next_conduction_band_eV": 0.0, "hole_mass_mₑ": 5.8, "hole_masses_by_direction_mₑ": {"along b": 3.2, "at 42° from c": 8.7, "at 42° from the normal to the bc plane": 12}, "hole_density_of_states_mass_mₑ": 5.7, "effective_density_of_valence_states_at_300_K_per_cm3": 3.4e+20, "valence_top_at": "Γ", "distance_to_the_next_valence_band_eV": 0.02}, "ground_state": {"method": "r²SCAN", "program": "dft", "energy_above_hull_meV_per_atom": 0, "magnetic_order": "none"}, "notes_on_the_results": {"notes": ["Electrons, whose edge lies at the zone-boundary point k = (0, 0, 0.5): 8.24 mₑ along c, 17.0 along b and 64 normal to the bc plane, with a harmonic mean of 15.3. Their density-of-states mass, with all bands and valleys, is 19.1 mₑ. At the edge's own wavevector, the next band lies 0.13 eV higher. Among the states within 0.1 eV of the edge, that vertical distance falls to zero."], "on_the_method": {"known_error": "We have no test on bands as narrow as its electrons' and holes', whose masses depend strongly on the functional, and whose real carriers often hop as small polarons."}}, "run_times": {"this_property": ["r²SCAN single point with band energies, 4 runs (18 atoms, 40 k-points): from 8 s (bands at 72 k-points) to 32 s (bands at 320 k-points) on 16 vCPUs (AMD EPYC), summing to 70 s.", "r²SCAN single point with band energies (18 atoms, 40 k-points, bands at 5 k-points): 7 s on 4 vCPUs (AMD EPYC).", "BoltzTraP2, band interpolation and Boltzmann transport (18 atoms, 10 bands, 337 irreducible k-points): 7 s on 4 vCPUs (AMD EPYC).", "Together these used 20 vCPU-minutes."]}}